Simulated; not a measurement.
{"formula": "Ti2CrNiIr2Ga2", "space_group": "P-4m2", "property": "magnetic ground state among collinear orders", "method": {"name": "r²SCAN", "program": "dft", "known_error": "On metals of V to Ni other than oxides and halides in our tests, it told rightly whether a magnet has a net moment or is an antiferromagnet in 82 of 96, made strong magnets' net moments 14% too large on average, and gave moments to 13 of 22 that have no magnetic order. Its competing phases and elements may have used any of our builds. Put on one zero, their energies agreed within 0.13 meV per atom in nine of ten, but about one magnetic run in fifty ended in another state."}, "notes": ["The moments are spins alone, and a site's is that within a sphere whose radius is about 0.4 of its atom's shortest bond.", "A label such as Ir2 counts that element's sites, in the structure's order.", "The values with spin–orbit coupling rest on a further run, with no atom moved and the spins started along c. All the others leave it out.", "The polarisation is averaged over about 0.1 eV.", "Moments that are too large can reverse the polarisation's sign, as they do in iron.", "r²SCAN puts the magnetic metals Cr, Fe and Co too low in energy beside many of their compounds, so one that has been made can seem unstable, most of all where that element is among its competing phases.", "In our tests r²SCAN made most magnetic metals' net moments too large, a few by over half. A weak moment can be several times too large, and even a large one may not be real."], "caution": "Some of these results are doubtful; see the notes after them.", "values": {"magnetic_order": "ferrimagnetic", "kind_of_order_is_decided_in_this_method": true, "net_moment_μB_per_formula_unit": 1.08, "magnetisation_T": 0.11, "site_moments_μB": {"Ti": -0.28, "Cr": 2.32, "Ni": -0.6, "Ir2": -0.03, "Ga": -0.04}, "spin_polarisation_at_fermi_level_percent": 0, "with_spin_orbit": {"sizes_of_spin_moments_μB": {"Ti": 0.28, "Cr": 2.31, "Ni": 0.61}, "net_spin_moment_μB_per_formula_unit": 1.05}, "without_it_on_the_same_k_points": {"sizes_of_spin_moments_μB": {"Ti": 0.28, "Cr": 2.31, "Ni": 0.61}, "net_spin_moment_μB_per_formula_unit": 1.04}, "list_of_orders": [{"order": "parallel spins on Cr with Ni opposed", "energy_meV_per_magnetic_atom": 0}, {"order": "spins opposed in none of the Cr–Cr pairs at 4.26 Å and half at 6.07 Å", "energy_meV_per_magnetic_atom": 20}, {"order": "spins opposed in none of the Cr–Cr pairs at 4.26 Å and all at 6.07 Å", "energy_meV_per_magnetic_atom": 40}, {"order": "spins opposed in half of the Cr–Cr pairs at 4.26 Å and all at 6.07 Å", "energy_meV_per_magnetic_atom": 51}, {"order": "spins opposed in all of the Cr–Cr pairs at 4.26 Å and all at 6.07 Å", "energy_meV_per_magnetic_atom": 83}]}, "structure": {"cell": {"a": 4.261, "c": 6.068}, "sites": [["Ti", "2g", 0, 0.5, 0.2536], ["Cr", "1a", 0, 0, 0], ["Ni", "1c", 0.5, 0.5, 0.5], ["Ir", "1b", 0.5, 0.5, 0], ["Ir", "1d", 0, 0, 0.5], ["Ga", "2g", 0, 0.5, 0.7444]], "relaxed_in": "r²SCAN", "starting_structure": "a calculated one from the Open Quantum Materials Database"}, "ground_state": {"method": "r²SCAN", "program": "dft", "energy_above_hull_meV_per_atom": 30}, "notes_on_the_results": {"notes": ["By their coarse meshes of k-points, the list's energies can be several meV off.", "Spins are parallel out to 4.26 Å, and opposed in all of the Cr–Ni pairs at 4.28 Å and in none of the Cr–Cr pairs at 6.03 Å.", "This is the lowest state found from nine collinear starts. The list's distances and energies, per Cr or Ni atom, are from rougher runs with fewer k-points, on the structure relaxed from parallel spins. With the two compared states relaxed and with the full k-points, the best other state of short period whose large spins aren't parallel (spins opposed in none of the pairs at 4.26 Å and all at 6.07 Å) lies 36 meV per Cr or Ni atom higher. An order that turns over less often, as with two layers up and two down, or unevenly, as with one spin in four, lies closer to parallel spins, at +16.9 meV per Cr or Ni atom with the full k-points, but isn't counted as the best other state. The list leaves out further states, from +69 up."]}}